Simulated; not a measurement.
{"formula": "Cu3V2F12·12H2O", "space_group": "P-1", "property": "refractive index and optical absorption", "method": {"name": "r²SCAN+U by independent particles, moved to HSE06's gap, without excitons, local fields, phonons or spin–orbit coupling", "program": "dft", "known_error": "We have no test on magnets, and in our tests on 54 other crystals with direct gaps over 1.2 eV, it missed the refractive index measured below the gap by 3% on average."}, "notes": ["HSE06 can hold up moments and open a false gap in a compound that is really a metal, as many with one d electron or a mixed valence are.", "The onsets share the error of HSE06's gap. In our tests on 44 magnetic insulators of 3d metals, HSE06 missed the measured gap, mostly an edge of absorption, by 0.7 eV on average, and was usually too wide.", "The remaining notes are on the crystal's structure and ground state.", "r²SCAN+U can choose the wrong magnetic order, or give one to a crystal that really has none."], "caution": "Some of these results are doubtful; see the notes after them.", "structure": {"cell": {"a": 7.455, "b": 7.535, "c": 8.069, "alpha": 88.41, "beta": 90, "gamma": 86.58}, "sites": [["Cu", "1a", 0, 0, 0], ["Cu", "1e", 0.5, 0.5, 0], ["Cu", "1f", 0.5, 0, 0.5], ["V", "1d", 0.5, 0, 0], ["V", "1g", 0, 0.5, 0.5], ["O", "2i", 0.0105, 0.7586, 0.9083], ["O", "2i", 0.096, 0.923, 0.2155], ["O", "2i", 0.2546, 0.0194, 0.5805], ["O", "2i", 0.262, 0.466, 0.8989], ["O", "2i", 0.4037, 0.4252, 0.216], ["O", "2i", 0.4669, 0.7492, 0.4508], ["H", "2i", -0.0047, 0.7593, 0.787], ["H", "2i", 0.1027, 0.794, 0.2401], ["H", "2i", 0.1118, 0.674, 0.9336], ["H", "2i", 0.1706, 0.1043, 0.5207], ["H", "2i", 0.2181, 0.9646, 0.2273], ["H", "2i", 0.221, 0.3484, 0.9265], ["H", "2i", 0.2514, 0.0493, 0.6986], ["H", "2i", 0.2658, 0.4741, 0.7756], ["H", "2i", 0.2864, 0.4841, 0.2416], ["H", "2i", 0.3781, 0.6838, 0.5123], ["H", "2i", 0.392, 0.2953, 0.223], ["H", "2i", 0.4266, 0.333, 0.5569], ["F", "2i", 0.0477, 0.2654, 0.4188], ["F", "2i", 0.0848, 0.5892, 0.2896], ["F", "2i", 0.2542, 0.4947, 0.5835], ["F", "2i", 0.2786, 0.0953, 0.8948], ["F", "2i", 0.3958, 0.7787, 0.0301], ["F", "2i", 0.4011, 0.0776, 0.2217]], "relaxed_in": "r²SCAN+U (U = 1 eV on V)", "starting_structure": "a measured one from the Crystallography Open Database"}, "values": {"refractive_index_at_long_wavelengths": 1.49, "electronic_permittivity": 2.22, "refractive_index_at_589_nm": 1.5, "refractive_index_at_589_nm_by_polarisation": {"at 26° from c": 1.49, "at 24° from a": 1.5, "at 12° from b": 1.52}, "birefringence_at_long_wavelengths": 0.025, "birefringence_at_589_nm": 0.026, "abbe_number": 49, "onset_of_direct_absorption_at_1_per_μm_eV": 3.4, "onset_above_band_gap_eV": 0.44, "onset_of_direct_absorption_at_10_per_μm_eV": 6.4, "direct_absorption_at_589_nm_per_μm": 0, "efficiency_of_an_ideal_solar_cell_0.5_μm_thick_by_direct_absorption_percent": 1.8}, "ground_state": {"method": "r²SCAN+U", "program": "dft", "energy_above_hull_meV_per_atom": 0, "magnetic_order": "ferrimagnetic", "kind_of_order_is_decided_in_this_method": false}, "notes_on_the_results": {"notes": ["Every transition is moved up by 2.43 eV, which makes the least direct gap 2.96 eV, as in HSE06. That is also its band gap.", "The transition across r²SCAN+U's least direct gap, at Γ, is forbidden or nearly so: its Kane energy 2|p|²/m is under 0.01 eV. No transition at that point up to 3.0 eV higher has a mean Kane energy of 1 eV.", "Direct absorption that is under 1 per μm, but can still matter in a thick piece, begins at the least direct gap of 2.96 eV.", "Some polarisation reaches 1 per μm at 2.97 eV, and each has done so by 3.41 eV. But they don't all reach it at once until 6.37 eV.", "Up to 10 eV, the mean ε₂, smoothed, has peaks of 0.13 at 3.5 eV, 0.68 at 6.5 eV, 0.73 at 8.3 eV and 0.87 at 9.7 eV.", "Sunlight (AM1.5G) offers 2.1 mA/cm² above the band gap of 2.96 eV, of which a film 500 nm thick on a mirror, with no reflection at its front, absorbs 0.8. With only the radiative loss of a perfect absorber with that gap, a film's efficiency would be 1.8%. That is as uncertain as the absorption near the edge.", "The shift exceeds the gap that it corrects, so the strength of the absorption near the edge is uncertain. Where that absorption is strong, the index is uncertain too, even at long wavelengths. In a magnet one shift for all transitions is crude, and those within an ion's own shell, which colour many such crystals, are missing.", "The remaining notes are on the crystal's structure and ground state.", "The magnetic order is undecided, since the lowest states are too close to rank with confidence.", "The crystal has moments on Cu, which has no U, and in our tests on such compounds the gap in r²SCAN+U was typically a third of HSE06's."]}, "run_times": {"this_property": ["HSE06 single point (53 atoms, 16 k-points, spin-polarised): 3.4 min on 16 vCPUs (AMD EPYC).", "r²SCAN+U single point with independent-particle optics, 2 runs (53 atoms, 96 k-points, spin-polarised): 5.7 min (1 k-point for the optics, 72 empty bands) and 81 min (128 empty bands) on 16 vCPUs (AMD EPYC).", "r²SCAN+U single point with independent-particle optics, with its SCF unconverged (53 atoms, 96 k-points, 1 k-point for the optics, 72 empty bands, spin-polarised): 7.0 min on 16 vCPUs (AMD EPYC).", "Together these used 26 vCPU-hours."]}}